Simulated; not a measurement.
{"formula": "Ba2Ir2Si2B", "space_group": "C2/m", "property": "Mössbauer parameters", "of": {"nucleus": "193Ir"}, "method": {"name": "r²SCAN", "program": "dft", "known_error": "These runs use's own PAW data, which differ from the ground state's."}, "notes": ["Spin–orbit coupling is left out, which can move the gradients at and beside Ir. In our tests it moved some heavy elements' by next to nothing, and Bi's in Bi₂Se₃ by over half."], "values": {"sites": {"Ir": {"isomer_shift_mm_per_s": 1.15, "quadrupole_splitting_mm_per_s": 1.39, "Vzz_1e21_V_per_m2": 9.0, "asymmetry": 0.01, "Vzz_axis": "at 71° to its shortest bond (to B)"}}}, "structure": {"cell": {"a": 11.763, "b": 4.232, "c": 7.838, "beta": 125.04}, "sites": [["Ba", "4i", 0.4385, 0, 0.6731], ["Ir", "4i", 0.1878, 0, 0.0675], ["Si", "4i", 0.2092, 0, 0.7829], ["B", "2a", 0, 0, 0]], "relaxed_in": "r²SCAN", "starting_structure": "a calculated one from the Alexandria database"}, "ground_state": {"method": "r²SCAN", "program": "dft", "energy_above_hull_meV_per_atom": 37, "magnetic_order": "none"}, "notes_on_the_results": {"notes": ["The parameters are for atoms at rest. Velocities are for the γ ray of 73 keV. The splitting has the sign of eQVzz, for the ground level's tabulated quadrupole moment Q of +751 mb (Stone, IAEA, INDC(NDS)-0833, 2021).", "By Löwdin's projections in the DFT code, Ir's d orbitals hold 7.97 electrons, and dxy + dx²−y² − (dxz + dyz)/2 − dz² is −0.13, with z along the axis of Vzz. These counts move charge from anions to cations, so they compare only between sites with like neighbours, and to about 0.03 electron. A positive imbalance makes Vzz more positive, but uneven p orbitals, which aren't counted, often outweigh it.", "The isomer shift is against Ir metal, from the density at the nucleus by a straight line that is fitted to the measured shifts of 7 sites. So few sites make the known error itself unsure, and five of them are complex ions, which we calculated in salts of our own choice."]}, "run_times": {"this_property": ["r²SCAN single point with electric field gradients (7 atoms, 2,700 k-points): 1.9 min on 4 vCPUs (Intel Xeon).", "r²SCAN single point with electric field gradients on a coarser k-mesh as a check (7 atoms, 1,176 k-points): 92 s on 4 vCPUs (Intel Xeon).", "r²SCAN single point (7 atoms, 640 k-points): 10 s on 16 vCPUs (AMD EPYC).", "Together these used 17 vCPU-minutes."]}}